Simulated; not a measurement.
{"formula": "Ce2Pb3Bi3", "space_group": "Pmmm", "property": "magnetic ground state among collinear orders", "method": {"name": "r²SCAN+rVV10", "program": "dft", "known_error": "On compounds of Ce, Yb and the actinides in our tests, it told rightly whether a magnet has a net moment or is an antiferromagnet in 29 of 41, and gave moments to 30 of 43 that have no magnetic order. Its competing phases and elements may have used any of our builds. Put on one zero, their energies agreed within 0.13 meV per atom in nine of ten, but about one magnetic run in fifty ended in another state."}, "notes": ["The moments are spins alone, and a site's is that within a sphere whose radius is about 0.4 of its atom's shortest bond.", "The values with spin–orbit coupling rest on a further run, with no atom moved and the spins started along c. All the others leave it out. A small change in Ce's spin doesn't show that the coupling matters little.", "r²SCAN leaves the 4f electron of trivalent Ce at the Fermi level, which can make an insulator a metal. A partly filled 4f shell has several states in r²SCAN, and a calculation can end in one that is up to 0.1 eV per atom above the lowest.", "r²SCAN+rVV10 can give a metal moments that are too large, or that the real one lacks, and can choose the wrong order.", "The moment on Ce is the spin alone, without the orbital moment, which opposes the spin and is usually larger."], "caution": "Some of these results are doubtful; see the notes after them.", "values": {"magnetic_order": "antiferromagnetic", "kind_of_order_is_decided_in_this_method": true, "net_moment_μB_per_formula_unit": 0.0, "site_moments_μB": {"Ce": [1.07, -1.07]}, "with_spin_orbit": {"sizes_of_spin_moments_μB": {"Ce": 1.08}}, "without_it_on_the_same_k_points": {"sizes_of_spin_moments_μB": {"Ce": 1.08}}, "list_of_orders": [{"order": "spins opposed in none of the Ce–Ce pairs at 4.63 Å, all at 4.94 Å, none at 5.14 Å and none at 5.29 Å", "energy_meV_per_magnetic_atom": -44}, {"order": "the ground state's order (spins opposed in all of the Ce–Ce pairs at 4.63 Å, all at 4.94 Å, none at 5.14 Å and none at 5.29 Å)", "energy_meV_per_magnetic_atom": -44}, {"order": "spins opposed in all of the Ce–Ce pairs at 4.63 Å, none at 4.94 Å, all at 5.14 Å and all at 5.29 Å", "energy_meV_per_magnetic_atom": -36}, {"order": "spins opposed in all of the Ce–Ce pairs at 4.63 Å, all at 4.94 Å, none at 5.14 Å and all at 5.29 Å", "energy_meV_per_magnetic_atom": -18.7}, {"order": "parallel spins", "energy_meV_per_magnetic_atom": 0}]}, "structure": {"cell": {"a": 4.673, "b": 4.976, "c": 10.24}, "sites": [["Ce", "2q", 0, 0, 0.2535], ["Pb", "1b", 0.5, 0, 0], ["Pb", "1e", 0, 0.5, 0], ["Pb", "1g", 0, 0.5, 0.5], ["Bi", "1d", 0.5, 0, 0.5], ["Bi", "2t", 0.5, 0.5, 0.2429]], "relaxed_in": "r²SCAN+rVV10", "starting_structure": "a calculated one, made by putting other elements into a structure from the Materials Project or the Crystallography Open Database and relaxing it with the learned potential PET-OMat"}, "ground_state": {"method": "r²SCAN+rVV10", "program": "dft", "energy_above_hull_meV_per_atom": 36}, "notes_on_the_results": {"notes": ["By their coarse meshes of k-points, the list's energies can be several meV off.", "Spins are opposed in all of the Ce–Ce pairs at 4.67 Å and in all at 4.98 Å. The spins form alternating (110) layers, 3.4 Å apart.", "This is the lowest state found from 17 collinear starts. The list's distances and energies, per Ce, are from rougher runs with fewer k-points, on the structure relaxed from parallel spins. With the two compared states relaxed and with the full k-points, this state lies 13.2 meV per Ce below parallel spins. The list leaves out further states, from −14.6 up.", "The list's differences are far larger than the final runs', so its states probably have other fillings of the orbitals, and those differences aren't couplings of the spins."]}}